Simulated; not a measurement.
{"material": "amorphous Al₅₇Hf₂₄Nb₁₉ oxide", "family": "amorphous high-κ oxides", "design": {"base": "Al", "second": "Hf", "second_percent": 24, "third": "Nb", "third_percent": 19, "fourth": null, "fourth_percent": 0, "nitrogen": 0}, "nominal_atomic_percent": {"Al": 20.28, "Hf": 8.54, "Nb": 6.76, "O": 64.41}, "method": "One cell of this glass, which learned potentials quenched from the melt and DFT then relaxed. One cell's values scatter about the glass's. Springs kept the hot anions from pairing. So fast a quench leaves more disorder than a real glass has, and the composition may really crystallise or unmix. VASP then calculated the cells in r²SCAN+rVV10 at one k-point, without spin. A cell counts as relaxed if no force is over 0.15 eV/Å. A learned potential proposes how the ions follow a strain or a field, and directions in which it slides are pinned. That can leave one cell's modulus a fifth too high. The moduli are Voigt's averages, an upper bound. Neighbours are counted within 1.32 times the cation's usual distance to its three nearest anions, and their means are over the cations. The mean bond length averages each kind of bond's median. The formation energy is from the elements' crystals and molecules, whose runs had their own cutoff and k-meshes, with no correction. The electrons' responses are plain r²SCAN's. The spectrum is of independent electrons on a finer mesh, with the empty bands raised by HSE06's shift. Tauc's line is fitted where α is 30,000 to 200,000 per cm, and no gap is given where it ends well below the cells' lowest transitions. The index is at 633 nm, from ε∞ in a finite field, with that spectrum's dispersion.", "check_against_measurements": {"summary": "Against measurements on dense films and bulk glasses of oxides and oxynitrides, this method's mean error, and its root-mean-square error in a change, were: density 1% low and 5% (45 cases); Young's modulus 18% low and 21% (29 cases); index 1% high and 3% (34 cases); dielectric constant κ 3% low and 37% (76 cases); Tauc gap 13% low and 23% (31 cases, and 1 with no value). Over amorphous materials of all sorts, they were 1% high and 2% for 50 bond lengths, and 1% high and 13% for 53 coordination numbers. No formation energy or thermal conductivity was compared.", "properties": {"density": {"bar": "met", "least_change_taken_as_resolved": "12%"}, "Young's modulus": {"bar": "missed, with an error in a change of 21% (23% among films), against a bar of 11% and 64% for predicting no change", "least_change_taken_as_resolved": "26%"}, "refractive index": {"bar": "missed, with an error in a change of 4.1% among films, against a bar of 3.5% and 19% for predicting no change", "least_change_taken_as_resolved": "7%"}, "dielectric constant κ": {"bar": "missed, with an error in a change of 37% (45% among films), against a bar of 15% and 90% for predicting no change", "least_change_taken_as_resolved": "57%"}, "Tauc gap": {"bar": "missed, with an error in a change of 23%, against a bar of 9% and 39% for predicting no change", "least_change_taken_as_resolved": "26%"}, "mean bond length": {"bar": "missed, with an error in a change of 2.7% among films, against a bar of 2% and 22% for predicting no change", "least_change_taken_as_resolved": "4%"}, "mean coordination number": {"bar": "missed, with an error in a change of 13% (15% among films), against a bar of 10% and 69% for predicting no change", "least_change_taken_as_resolved": "17%"}}}, "atoms_in_the_cell": {"Al": 21, "Hf": 9, "Nb": 7, "O": 67}, "density_g_per_cm3": 4.784, "youngs_modulus_gpa": 100.775, "mean_coordination": 5.054, "mean_bond_length_angstrom": 1.923, "formation_energy_ev_per_atom": -3.196, "static_dielectric_constant": 10.735, "refractive_index": 1.846, "tauc_gap_ev": 4.523, "bulk_modulus_gpa": 84.481, "shear_modulus_gpa": 38.724, "electronic_dielectric_constant": 3.306, "hse06_gap_between_levels_at_gamma_ev": 4.196, "failures": [], "structure_from_the_learned_potential": {"cubic_cell_side_angstrom": 11.061, "positions_angstrom": {"Al": [[4.834, 8.195, 5.548], [3.871, 0.241, 6.033], [3.267, 8.5, 0.663], [3.444, 7.389, 3.072], [6.106, 6.285, 9.389], [1.604, 7.975, 5.533], [4.95, 10.114, 3.258], [5.691, 1.598, 2.459], [0.884, 5.726, 4.32], [6.094, 4.394, 4.172], [8.362, 0.692, 0.537], [7.766, 7.02, 5.701], [10.118, 2.374, 5.482], [8.39, 2.617, 2.412], [7.696, 2.609, 9.487], [10.151, 0.832, 3.311], [10.044, 6.651, 1.528], [0.795, 4.487, 1.811], [7.313, 8.58, 7.787], [2.266, 10.872, 8.729], [6.743, 0.527, 7.178]], "Hf": [[3.492, 5.688, 10.676], [0.471, 8.646, 10.414], [2.342, 10.976, 2.097], [2.947, 7.777, 8.298], [6.177, 9.814, 10.208], [4.779, 2.083, 8.989], [1.145, 0.367, 5.333], [6.829, 7.098, 2.887], [9.958, 3.698, 10.662]], "Nb": [[1.507, 4.255, 7.731], [2.694, 3.367, 5.015], [10.392, 6.978, 7.345], [2.052, 2.745, 10.741], [7.667, 10.07, 4.136], [6.248, 3.935, 1.025], [7.803, 4.171, 7.081]], "O": [[9.211, 2.941, 6.787], [2.813, 1.411, 9.307], [8.727, 5.733, 6.494], [3.039, 1.359, 4.861], [10.632, 5.367, 0.404], [8.349, 3.834, 1.064], [0.856, 0.626, 3.215], [1.929, 9.672, 0.684], [0.032, 6.936, 5.428], [2.348, 0.047, 6.958], [6.671, 3.692, 5.755], [6.345, 0.372, 3.619], [10.246, 0.612, 5.217], [9.539, 2.568, 3.808], [10.986, 5.744, 2.802], [0.698, 3.258, 9.34], [4.25, 0.477, 2.458], [4.627, 9.949, 5.097], [2.268, 7.564, 10.357], [2.108, 6.985, 4.055], [6.781, 3.07, 3.146], [7.591, 10.845, 5.838], [2.424, 1.39, 0.827], [5.571, 5.502, 10.946], [10.41, 7.518, 9.132], [1.704, 4.962, 5.824], [4.437, 6.723, 9.084], [5.004, 0.931, 7.119], [10.9, 5.189, 7.637], [4.822, 2.948, 1.546], [3.638, 3.646, 9.981], [1.092, 7.965, 7.353], [5.903, 5.293, 2.408], [10.648, 8.186, 0.99], [2.224, 4.527, 0.706], [4.87, 8.895, 0.225], [8.685, 4.036, 9.158], [4.884, 7.342, 4.03], [3.041, 3.279, 7.013], [7.782, 10.205, 0.125], [0.8, 2.522, 5.791], [6.197, 3.112, 10.226], [8.344, 6.762, 1.786], [4.328, 3.983, 4.469], [6.297, 7.872, 6.485], [8.782, 8.088, 6.971], [2.284, 5.553, 8.735], [7.032, 1.628, 1.284], [9.467, 1.282, 1.753], [6.352, 9.133, 2.816], [7.03, 5.893, 4.525], [3.482, 9.157, 2.621], [1.61, 4.096, 3.496], [0.378, 2.967, 0.87], [1.457, 9.573, 4.887], [9.181, 10.397, 3.26], [8.003, 8.163, 4.374], [5.368, 0.571, 9.979], [3.442, 6.846, 1.398], [6.884, 7.868, 9.331], [0.756, 10.302, 9.376], [3.472, 9.566, 8.786], [6.557, 5.147, 8.175], [8.933, 1.73, 10.298], [6.917, 10.199, 8.247], [6.958, 2.08, 8.015], [3.338, 7.803, 6.314]]}}, "structure_relaxed_by_dft": {"cubic_cell_side_angstrom": 11.058, "positions_angstrom": {"Al": [[4.834, 8.184, 5.542], [3.875, 0.244, 6.027], [3.255, 8.5, 0.66], [3.44, 7.377, 3.066], [6.089, 6.288, 9.386], [1.605, 7.967, 5.536], [4.957, 10.112, 3.258], [5.695, 1.595, 2.461], [0.879, 5.716, 4.316], [6.1, 4.402, 4.171], [8.358, 0.682, 0.547], [7.775, 7.024, 5.701], [10.122, 2.381, 5.483], [8.386, 2.614, 2.416], [7.683, 2.602, 9.498], [10.158, 0.84, 3.309], [10.033, 6.64, 1.521], [0.784, 4.479, 1.808], [7.305, 8.585, 7.784], [2.274, 10.866, 8.722], [6.735, 0.543, 7.178]], "Hf": [[3.474, 5.685, 10.668], [0.466, 8.642, 10.414], [2.348, 10.95, 2.111], [2.94, 7.774, 8.29], [6.156, 9.818, 10.193], [4.771, 2.104, 8.981], [1.147, 0.368, 5.33], [6.835, 7.099, 2.891], [9.965, 3.679, 10.642]], "Nb": [[1.51, 4.238, 7.731], [2.703, 3.372, 5.014], [10.384, 6.96, 7.337], [2.047, 2.728, 10.749], [7.674, 10.068, 4.151], [6.255, 3.949, 1.022], [7.798, 4.165, 7.09]], "O": [[9.22, 2.948, 6.79], [2.802, 1.417, 9.301], [8.73, 5.736, 6.497], [3.047, 1.366, 4.856], [10.626, 5.351, 0.405], [8.332, 3.834, 1.068], [0.867, 0.64, 3.216], [1.916, 9.668, 0.687], [0.033, 6.928, 5.433], [2.354, 0.053, 6.954], [6.683, 3.689, 5.747], [6.346, 0.37, 3.617], [10.247, 0.62, 5.213], [9.544, 2.578, 3.808], [10.965, 5.735, 2.804], [0.686, 3.244, 9.345], [4.256, 0.475, 2.449], [4.628, 9.942, 5.096], [2.256, 7.568, 10.343], [2.104, 6.976, 4.054], [6.783, 3.07, 3.149], [7.593, 10.868, 5.84], [2.435, 1.378, 0.837], [5.561, 5.512, 10.944], [10.42, 7.487, 9.128], [1.713, 4.958, 5.825], [4.423, 6.703, 9.065], [4.999, 0.945, 7.119], [10.907, 5.166, 7.622], [4.834, 2.954, 1.554], [3.626, 3.649, 9.975], [1.09, 7.959, 7.349], [5.898, 5.298, 2.423], [10.647, 8.175, 1.0], [2.215, 4.514, 0.706], [4.855, 8.902, 0.228], [8.67, 4.028, 9.155], [4.884, 7.332, 4.024], [3.066, 3.289, 7.016], [7.768, 10.199, 0.118], [0.81, 2.522, 5.798], [6.186, 3.129, 10.22], [8.33, 6.745, 1.758], [4.335, 4.001, 4.48], [6.3, 7.878, 6.474], [8.781, 8.096, 6.978], [2.261, 5.557, 8.737], [7.034, 1.62, 1.287], [9.471, 1.287, 1.75], [6.364, 9.13, 2.833], [7.038, 5.895, 4.529], [3.489, 9.145, 2.62], [1.606, 4.091, 3.495], [0.373, 2.95, 0.877], [1.466, 9.568, 4.875], [9.175, 10.407, 3.252], [8.026, 8.156, 4.368], [5.36, 0.589, 9.977], [3.418, 6.843, 1.391], [6.862, 7.875, 9.326], [0.763, 10.292, 9.361], [3.491, 9.565, 8.775], [6.565, 5.171, 8.162], [8.927, 1.728, 10.304], [6.889, 10.204, 8.234], [6.957, 2.098, 8.013], [3.337, 7.795, 6.305]]}}, "run_times": ["melt and quench on the learned potential PET-MAD-S 1.6 (with VASP's single points, to correct its pressure), 6 runs (101 to 104 atoms): 6,190 to 6,528 s each on 4 vCPUs (AMD EPYC).", "r²SCAN+rVV10 relaxation in VASP, 6 runs (101 to 104 atoms): 344 to 742 s each on 16 vCPUs (AMD EPYC, Intel Xeon).", "r²SCAN response to a field in VASP, 4 runs (101 to 104 atoms): 861 to 2,379 s each on 16 vCPUs (AMD EPYC, Intel Xeon).", "r²SCAN+rVV10 force constants in VASP, 4 runs (101 to 104 atoms): 533 to 749 s each on 16 vCPUs (AMD EPYC, Intel Xeon).", "r²SCAN+rVV10 elastic constants in VASP, 6 runs (101 to 104 atoms): 608 to 1,317 s each on 16 vCPUs (AMD EPYC, Intel Xeon).", "HSE06 levels in VASP, 4 runs (101 to 104 atoms): 174 to 226 s each on 16 vCPUs (AMD EPYC, Intel Xeon).", "r²SCAN optical spectrum in VASP, 4 runs (101 to 104 atoms): 554 to 712 s each on 16 vCPUs (AMD EPYC, Intel Xeon)."]}